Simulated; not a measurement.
{"formula": "Y3Mg4Au4", "space_group": "Immm", "property": "plasma frequency and Fermi velocity", "method": {"name": "r²SCAN", "program": "The DFT code and BoltzTraP2 26.3.1", "known_error": "In our tests on 28 metals, its plasma frequencies missed the measured ones by 13% in the median and were mostly too high, most of all in the magnets Fe and FeSn, at 1.7 and 2.6 times the measured."}, "notes": ["BoltzTraP2 interpolated the bands from 372 irreducible k-points. The sums over the Fermi surface are at 300 K, without spin–orbit coupling. The plasma frequency is Drude's, unscreened. All electrons are taken to have one mean free path λ, which isn't calculated. Correlations that make electrons heavier are left out."], "values": {"plasma_frequency_eV": 3.98, "rms_fermi_velocity_1e5_m_per_s": 4.47, "resistivity_times_mean_free_path_1e-16_ohm_m2": 15.4, "lowest_plasma_frequency_eV": 3.54, "highest_plasma_frequency_eV": 4.43, "resistivity_times_mean_free_path_along_best_axis_1e-16_ohm_m2": 11.0, "resistivity_times_mean_free_path_along_worst_axis_1e-16_ohm_m2": 21.4}, "structure": {"cell": {"a": 3.899, "b": 8.111, "c": 15.497}, "sites": [["Y", "2a", 0, 0, 0], ["Y", "4j", 0.5, 0, 0.389], ["Mg", "8l", 0, 0.3105, 0.3283], ["Au", "4h", 0, 0.204, 0.5], ["Au", "4i", 0, 0, 0.2414]], "relaxed_in": "r²SCAN", "starting_structure": "a calculated one from the Alexandria database"}, "ground_state": {"method": "r²SCAN", "program": "dft", "energy_above_hull_meV_per_atom": 31, "magnetic_order": "none"}, "notes_on_the_results": {"notes": ["The plasma frequency is 4.43 eV along a, 3.94 along b and 3.54 along c, with a root mean square of 3.98. On their own k-mesh, these sums have 0.68 states per eV and atom at the Fermi level.", "The resistivity times λ is 11.0 × 10⁻¹⁶ Ω m² along a, 17.5 along b and 21.4 along c, with a harmonic mean of 15.4."]}, "run_times": {"this_property": ["r²SCAN single point with band energies, 5 runs (11 atoms, 192 k-points): from 10 s (bands at 60 k-points) to 35 s (bands at 320 k-points) on 16 vCPUs (AMD EPYC), summing to 1.8 min.", "BoltzTraP2, band interpolation and Boltzmann transport, 3 runs (11 atoms, 8 bands): from 6 s (60 irreducible k-points) to 7 s (372 irreducible k-points) on 4 vCPUs (AMD EPYC), summing to 20 s.", "Together these used 30 vCPU-minutes."]}}